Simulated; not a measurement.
{"formula": "K2ScNp3O12", "space_group": "C2/m", "property": "Mössbauer parameters", "of": {"nucleus": "237Np"}, "method": {"name": "r²SCAN", "program": "dft", "known_error": "In our tests its isomer shifts missed 6 measured ones by 6 mm/s on average, of a range of 92."}, "notes": ["The parameters are for atoms at rest. They are calculated with harder PAW data than usual. Velocities are for the γ ray of 59.54 keV. They are calculated without the U, on the structure and in the magnetic order that r²SCAN+U gave. The coupling is eQVzz, for the ground level's tabulated quadrupole moment Q of +3886 mb (Stone, IAEA, INDC(NDS)-0833, 2021). A site's number counts its element's sites in the structure's order.", "The isomer shift is against NpAl₂, from the density at the nucleus by a straight line that is fitted to the measured shifts of 6 sites. So few sites, of which only one is in a metal, make the known error itself unsure. The one of Np(VI) was missed by 16 mm/s when it was left out of the fit. We haven't compared this nucleus's calculated couplings with measured ones.", "Spin–orbit coupling is left out, which can move the gradients at and beside Np. In our tests it moved some heavy elements' by next to nothing, and Bi's in Bi₂Se₃ by over half.", "The gradients are those of the magnetic state, whose order, uneven filling of the orbitals or slight distortion can give a site a gradient or an asymmetry that the structure's symmetry forbids.", "The remaining notes are on the crystal's structure and ground state.", "The ground state's moments on neptunium are the spins alone, without the orbital moments that spin–orbit coupling brings. The real moments on neptunium, and their order, may be quite different, or they may vanish.", "With spin–orbit coupling a gap in r²SCAN+U is usually too narrow, so it needn't be nearer the real one than the gap without.", "r²SCAN+U can choose the wrong magnetic order, or give one to a crystal that really has none.", "With a U, an order of the f orbitals can distort a crystal far more than it really does."], "caution": "The crystal's structure or ground state is in some doubt; see the notes after the results.", "structure": {"cell": {"a": 12.749, "b": 7.864, "c": 7.565, "beta": 121.8}, "sites": [["K", "4i", 0.3507, 0, 0.6755], ["Sc", "2a", 0, 0, 0], ["Np", "2c", 0, 0, 0.5], ["Np", "4e", 0.25, 0.25, 0], ["O", "4i", 0.0623, 0, 0.3175], ["O", "4i", 0.3202, 0, 0.0574], ["O", "8j", 0.1275, 0.183, 0.6752], ["O", "8j", 0.1282, 0.1926, 0.0655]], "relaxed_in": "r²SCAN+U (U = 1 eV on Np)", "starting_structure": "a calculated one from the Alexandria database"}, "values": {"sites": {"Np1": {"isomer_shift_mm_per_s": -84, "quadrupole_coupling_mm_per_s": null}, "Np2": {"isomer_shift_mm_per_s": -61, "quadrupole_coupling_mm_per_s": null}}, "mean_isomer_shift_mm_per_s": -69}, "ground_state": {"method": "r²SCAN+U", "program": "dft", "energy_above_hull_meV_per_atom": 92, "magnetic_order": "antiferromagnetic"}, "notes_on_the_results": {"notes": ["At Np1 the calculation gives a quadrupole coupling eQVzz of +82.89 mm/s, from Vzz = +42.4 towards a neighbouring O and η = 0.09, with Vzz in 10²¹ V/m².", "At Np2 the calculation gives a quadrupole coupling eQVzz of +79.20 mm/s, from Vzz = +40.5 towards a neighbouring O and η = 0.26, with Vzz in 10²¹ V/m².", "No quadrupole coupling is given as a value, since the f shell may be partly filled, and this calculation can't be relied on for which of its orbitals are filled.", "No hyperfine field is given, since at Np it usually comes mostly from the 5f electrons' orbital moment, which needs spin–orbit coupling.", "The remaining notes are on the crystal's structure and ground state.", "The crystal's relaxation began in space group R-3m with 18 atoms in the primitive cell, and didn't keep that symmetry.", "The electrons with a U may settle in several states, and this is the lowest that a search found in this cell."]}, "run_times": {"this_property": ["r²SCAN single point, 2 runs (18 atoms, spin-polarised): 21 s (3×3×3 k-mesh) and 58 s (5×5×5 k-mesh) on 16 vCPUs (Intel Xeon).", "r²SCAN single point with electric field gradients (18 atoms, 5×5×5 k-mesh, spin-polarised, 800 eV cutoff): 3.0 min on 16 vCPUs (Intel Xeon).", "Together these used 70 vCPU-minutes."]}}